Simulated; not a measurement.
{"formula": "ZnGaSn", "space_group": "I4mm", "property": "optical response and colour of a metal", "method": {"name": "r²SCAN", "program": "dft", "known_error": "In our tests on 21 metals, its reflectance near 633 nm missed the measured one by 4 percentage points in the median, but by 19 to 28 in copper, TiN and AuAl₂, and in an earlier test by 38 in VN."}, "notes": ["The spectrum is that of independent particles, without local fields or spin–orbit coupling. The free electrons' damping isn't calculated, but taken as 0.1 eV. The transitions between bands are smeared by 0.1 eV, and their lifetimes, which would smooth peaks and dips, are left out.", "A reflectance is a flat surface's at normal incidence, and the colour is that of its mirror reflection in daylight. They and ε are means over polarisations. The film is free-standing and has that mean ε, and the sunlight is AM1.5G. The sphere is far smaller than the wavelength, and a value for a range is a mean over photon energy.", "The lowest plasmon is taken as the first energy at which ε₁ rises through zero with an ε₂ under 2, or under 5 if that zero is sharp. The strongest peak of energy loss can lie far higher. Over 8 eV ε₁ often grazes zero, so the plasmon can be many eV wide, and another zero could have counted. Its energy hasn't been tested against measurement.", "The remaining notes are on the crystal's structure and ground state.", "r²SCAN puts grey tin, the reference for Sn, about 0.1 eV per atom too far below white tin, the metal (against the real difference in Mehl et al., arXiv:2010.07168). So a metal's formation energy can be about 0.1 eV too high for each Sn atom, as our fit to measured intermetallics also finds, with a wide scatter. That changes its energy above the hull only where elemental Sn is a competing phase."], "values": {"unscreened_plasma_energy_of_free_electrons_eV": 10.17, "least_unscreened_plasma_energy_over_polarisations_eV": 8.55, "polarisation_of_plasmon_and_onset": "across c", "lowest_plasmon_eV": 13.43, "interband_onset_eV": null, "reflectance_percent": {"450 nm": 91, "550 nm": 90, "633 nm": 91, "650 nm": 91}, "permittivity_at_633_nm": {"ε1": -52, "ε2": 19}, "interband_ε2": {"0.5 eV": 140, "0.75 eV": 119, "1 eV": 72, "1.25 eV": 59, "1.5 eV": 45, "2 eV": 17, "3 eV": 5.1, "5 eV": 1.2}, "plasmonic_quality_−ε1/ε2_at_633_nm": 2.6, "colour_CIELAB": {"L*": 96, "a*": 0, "b*": 0, "C*": 1}, "sunlight_absorbed_by_an_opaque_piece_percent": 9, "daylight_through_a_10_nm_film_percent": 10, "width_of_hyperbolic_range_eV": 0.0, "absorption_of_a_small_sphere_in_water_um2_per_um3": {"400 to 700 nm": 2.7, "700 to 1350 nm": 0.81}, "mean_interband_ε2_from_800_to_2500_nm": 90}, "structure": {"cell": {"a": 3.122, "c": 12.424}, "sites": [["Zn", "2a", 0, 0, 0], ["Ga", "2a", 0, 0, 0.3657], ["Sn", "2a", 0, 0, 0.6738]], "relaxed_in": "r²SCAN", "starting_structure": "a calculated one from the Alexandria database"}, "ground_state": {"method": "r²SCAN", "program": "dft", "energy_above_hull_meV_per_atom": 217, "magnetic_order": "none"}, "notes_on_the_results": {"notes": ["The free electrons' plasma energy is 10.17 eV (10.9 across c and 8.6 along c). The plasmon is given for light polarised across c, where the crystal conducts best. With the transitions between bands, the lowest plasmon lies at 13.43 eV, where that polarisation's ε₁ rises through zero and ε₂, with the free electrons' part, is 0.26.", "For light polarised across c, the ε₂ of the transitions between bands is already over 1 at 0.3 eV, the lowest energy that is looked at, so no onset is given. A clear window, in which it stays under 1 just above the plasmon, is looked for only where the plasmon lies under 5 eV.", "At 633 nm, depending on the polarisation, it reflects 93% across c and 88% along c, a contrast of 5 points.", "The absorption of a small sphere of it in water has no strong, clear peak between 0.5 and 5 eV, but rises to 37 μm² per μm³ by 5 eV. The sphere's plasmon needs ε₁ near −3.5 and a small ε₂."]}, "run_times": {"this_property": ["r²SCAN single point with independent-particle optics (3 atoms, 1,125 k-points, 41 bands, k·p interpolation between the k-points): 40 s on 4 vCPUs (Intel Xeon)."]}}